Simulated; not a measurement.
{"formula": "Hf3Pt3As4", "space_group": "I-43d", "property": "effective masses", "method": {"name": "r²SCAN without spin–orbit coupling or phonons, as the bare bands' conductivity masses, averaged over each edge's carriers at 300 K", "program": "The DFT code and BoltzTraP2 26.3.1", "known_error": "In our tests against HSE06 with spin–orbit coupling, r²SCAN's mean masses were 8% off for the electrons of 12 semiconductors and 13% off for the holes of nine, which were mostly too light."}, "notes": ["The distance to the next band is the least at one k-point, among the states within 0.1 eV of the edge.", "Spin–orbit coupling on its heavy atoms can change the masses markedly.", "Spin–orbit coupling splits a degenerate valence top, and in our tests on nine cubic crystals made the holes' density-of-states mass 1.8 times lighter.", "Coordinates of k are in the reciprocal axes of the conventional cell.", "The remaining notes are on the crystal's structure and ground state.", "The gap in r²SCAN is typically 20 to 30% too narrow, by our tests.", "With spin–orbit coupling a gap in r²SCAN is usually too narrow, so it needn't be nearer the real one than the gap without."], "caution": "Some of these results are doubtful; see the notes after them.", "structure": {"cell": {"a": 9.01}, "sites": [["Hf", "12a", 0.375, 0, 0.25], ["Pt", "12b", 0.875, 0, 0.25], ["As", "16c", 0.0913, 0.0913, 0.0913]], "relaxed_in": "r²SCAN", "starting_structure": "a calculated one from the Open Quantum Materials Database"}, "values": {"electron_mass_mₑ": 0.57, "electron_density_of_states_mass_mₑ": 2.3, "effective_density_of_conduction_states_at_300_K_per_cm3": 8.8e+19, "conduction_bottom_at": "near k = (0.59, 0, 0)", "distance_to_the_next_conduction_band_eV": 0.0, "hole_mass_mₑ": 1.2, "hole_density_of_states_mass_mₑ": 6.7, "effective_density_of_valence_states_at_300_K_per_cm3": 4.4e+20, "valence_top_at": "near k = (0.71, 0.24, 0.24)", "distance_to_the_next_valence_band_eV": 0.0}, "ground_state": {"method": "r²SCAN", "program": "dft", "energy_above_hull_meV_per_atom": 102, "magnetic_order": "none"}, "notes_on_the_results": {"notes": ["Two bands meet at the valence top, to within 5 meV.", "HSE06 puts the conduction bottom at Γ, so the electrons' masses may differ from these.", "The remaining notes are on the crystal's structure and ground state.", "The ground state's band edges weren't searched for again with spin–orbit coupling, so its gap with that may be too wide."]}, "run_times": {"this_property": ["r²SCAN single point with band energies, 2 runs (20 atoms, 3×3×3 k-mesh): 13 s (bands at 16 k-points) and 18 s (bands at 1 k-point) on 4 vCPUs.", "r²SCAN single point with band energies, 5 runs (20 atoms, 3×3×3 k-mesh): from 41 s (bands at 96 k-points) to 3.7 min (bands at 320 k-points) on 16 vCPUs, summing to 8.2 min.", "BoltzTraP2, band interpolation and Boltzmann transport (20 atoms, 12 bands, 449 irreducible k-points): 15 s on 4 vCPUs (AMD EPYC).", "Together these used 2.2 vCPU-hours."]}}